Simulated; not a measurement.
{"what": "The passage of one Cu atom through monolayer 1H-TaS₂ with one S vacancy in the upper face.", "series": ["Metals through monolayer 1H-TaS₂ with one S vacancy in the upper face (the metal changes)", "Cu through openings in monolayer 1H-TaS₂ (the opening changes)", "Cu through sheets with one chalcogen vacancy in the upper face (the sheet changes)"], "method": "Plane-wave PAW DFT in our DFT code, with a smooth cutoff about 450 eV, Gaussian smearing of 0.1 eV, a dipole correction and a search for lower electronic states at each minimum and top. Structures, and every value that names no other method, are from rev-vdW-DF2 on a shifted 2×2 k-mesh, at its own lattice constant. The values of r²SCAN+rVV10, RPBE are single points at those structures, and not their own minima or saddles. RPBE has no dispersion. In our tests r²SCAN+rVV10 made cells of this sheet magnetic with no guest, which is probably false and makes that method's values noisy. Each value under energies includes the change that rev-vdW-DF2 gave on a shifted 4×4 k-mesh. The periodic cell is neutral, with one guest, and the sheet free-standing, with no substrate, metal film or field. Energies are static, with no zero-point or thermal terms, and with collinear spin and no spin–orbit coupling.", "search": "The learned potential PET-MAD-S 1.6 proposed the structures: it dropped the atom on up to ten spots of each face (or of one, where they're alike) and put it at 16 random places in the sheet, all within 2.5 Å of the defect's middle, and relaxed 14 ways through, of which 2 had their minima relaxed in DFT. The minima and tops given here were then relaxed in rev-vdW-DF2, with every atom free and the cell fixed, the tops by a climbing elastic band. The atom was also dropped into the widest channel in rev-vdW-DF2 itself. The path is the lowest over all those hops, which may be joined through copies by symmetry. Hops that looked far lower than the highest weren't climbed. No path was tried on which the atom stays behind in place of one of the sheet's, so a lower route may exist.", "lab_check": "The barriers are unchecked, as we found no measured one for a metal's passage through a known opening. Against related measurements, mostly on supported sheets or bulk crystals, r²SCAN+rVV10 missed two of our marks. Taking a top under the free atom's energy plus 0.3 eV as passable, it gave 4 of 5 reported outcomes (3 of them inferred with DFT's help), but not the only one that was blocked, Au at bilayer silica. For K on graphene it gave a binding 46% (0.46 eV) stronger, and a height just over 7% lower, than those on graphite, against marks of 25% and 7%. It met our marks on 6 bond lengths in graphene's holes (1.2% off on average; 4 are EXAFS fits of N-doped carbon powders) and on adatoms' sites and magnetism (5 of 6 right, but not Co's site).", "known_errors": "The search can miss a lower path or minimum. A second one, with other random starts and twice the effort, moved 5 of 58 random cases' barriers by over 0.1 eV: one down by 0.4 eV (53%), and four up by 8 to 14%. Another learned potential led DFT to a barrier over 0.1 eV lower in 2 of 27 (by 4 to 5%), and to such a deeper minimum in 1 of 28 (by 7% of its binding). Cells about twice as large moved 10 barriers by 0.05 eV on average (1.5% of their mean, but 45% of the smallest), and their binding energies by up to 7%, though the cases that depend most on the k-mesh weren't among them. In 4 cases VASP, on the same structures, differed by up to 0.02 eV in the barrier (at most 8%) and up to 0.13 eV in the binding energy (29% of that one).", "definitions": "A minimum counts if the guest has pulled none of the sheet's atoms from its place and lies within 3.3 Å of the defect's axis, or else only where no other was found. A landing is the lowest such one that an atom dropped from that side relaxed into, which can lie within the sheet, or at which the proposed paths stopped at over 2.1 Å from the middle on that side, if the way from there has the same top. A barrier is the path's top over that landing, so it leaves out the energy to get away again afterwards. The binding energy is the free atom's and the empty sheet's, less that of the deepest minimum that counts, which needn't lie on the path. A height is over the sheet's middle plane, as that lies about the atom. The solid metal is fcc Cu.", "empty_sheet": {"cell": "Ta16S31", "unstrained_lattice_constant_A": 3.325, "faces_are_alike": false, "widest_straight_channel_radius_to_the_nuclei_A": 1.9, "cell_moment_muB": {"rev-vdW-DF2": 0.0, "r²SCAN+rVV10": 0.07, "RPBE": 0.0}, "work_function_of_the_upper_face_eV": 5.92, "about": "This is the lowest form that was found from starts near the plain cut. One whose atoms have hopped to other sites could be lower.", "largest_move_as_the_opening_relaxed_A": 0.66}, "free_atom_moment_muB": {"rev-vdW-DF2": 1.0, "r²SCAN+rVV10": 1.0, "RPBE": 1.0}, "energies": {"barrier_from_above_eV": {"rev-vdW-DF2": 2.75, "r²SCAN+rVV10": 2.61, "RPBE": 2.77}, "barrier_from_below_eV": {"rev-vdW-DF2": 2.29, "r²SCAN+rVV10": 2.43, "RPBE": 2.27}, "binding_energy_eV": {"rev-vdW-DF2": 3.07, "r²SCAN+rVV10": 3.28, "RPBE": 2.5}, "top_over_the_free_atom_eV": {"rev-vdW-DF2": -0.32, "r²SCAN+rVV10": -0.67, "RPBE": 0.28}, "deepest_minimum_over_the_solid_metal_eV": {"rev-vdW-DF2": 0.53}, "top_over_the_solid_metal_eV": {"rev-vdW-DF2": 3.28}, "deepest_minimum_over_an_adatom_on_the_perfect_sheet_eV": {"rev-vdW-DF2": -0.01, "r²SCAN+rVV10": -0.04, "RPBE": -0.04}, "top_over_an_adatom_on_the_perfect_sheet_eV": {"rev-vdW-DF2": 2.74, "r²SCAN+rVV10": 2.57, "RPBE": 2.73}}, "agreement": {"barrier_from_above": "The 3 functionals span 0.16 eV (6% of rev-vdW-DF2's value), and agree on the sign.", "binding_energy": "The 3 functionals span 0.78 eV (25% of rev-vdW-DF2's value), and agree on the sign.", "top_over_the_free_atom": "The 3 functionals span 0.95 eV (297% of rev-vdW-DF2's value), and differ in sign."}, "rates": {"about": "log₁₀ of the passages a second of an atom at the upper landing, by Arrhenius's law with an assumed, and not calculated, attempt frequency of 10¹³ per second. It leaves out getting away on the far side, and the atom's leaving by easier ways.", "at_100_C": {"rev-vdW-DF2": -24.1, "r²SCAN+rVV10": -22.3, "RPBE": -24.4, "spread_in_decades": 2.2}, "at_400_C": {"rev-vdW-DF2": -7.6, "r²SCAN+rVV10": -6.5, "RPBE": -7.7, "spread_in_decades": 1.2}}, "landing_from_above": {"height_A": 1.71, "nearest_neighbours_A": {"Ta": [2.68, 2.68, 2.69]}, "guest_hirshfeld_moment_muB": 0.0, "guest_bader_charge_e": -0.13, "largest_move_of_a_sheet_atom_A": 0.62, "cell_moment_muB": {"rev-vdW-DF2": 0.0, "r²SCAN+rVV10": 0.14, "RPBE": 0.0}, "work_function_of_the_upper_face_eV": 5.87}, "landing_from_below": {"height_A": -2.01, "nearest_neighbours_A": {"S": [2.2, 2.21, 2.22], "Ta": [2.79, 2.79, 2.89]}, "guest_hirshfeld_moment_muB": 0.0, "guest_bader_charge_e": 0.41, "largest_move_of_a_sheet_atom_A": 0.22, "cell_moment_muB": {"rev-vdW-DF2": 0.0, "r²SCAN+rVV10": 0.36, "RPBE": 0.0}, "work_function_of_the_upper_face_eV": 5.86}, "top_of_the_path": {"height_A": -0.42, "nearest_neighbours_A": {"S": [2.11, 2.29, 2.37], "Ta": [2.55, 2.56, 2.68]}, "guest_hirshfeld_moment_muB": 0.0, "guest_bader_charge_e": 0.2, "sheet_bonds_opened": ["S–Ta from 2.38 to 3.53 Å", "S–Ta from 2.42 to 3.11 Å", "S–Ta from 2.49 to 4.29 Å"], "sheet_bonds_made": ["S–Ta from 3.89 to 2.41 Å"], "largest_move_of_a_sheet_atom_A": 1.5, "cell_moment_muB": {"rev-vdW-DF2": 0.0, "r²SCAN+rVV10": 0.17, "RPBE": 0.0}, "work_function_of_the_upper_face_eV": 5.72, "energy_of_bending_the_sheet_alone_eV": 3.13}, "path": {"about": "From above to below, in rev-vdW-DF2, without the finer mesh. Energies count from the landing from above, and the images' include the smearing's entropy.", "steps": [{"minimum_eV": 0.0, "height_A": 1.71, "nearest_neighbours_A": {"Ta": [2.68, 2.68, 2.69]}}, {"hop": "climbed", "top_eV": 2.78, "images_height_A": [1.71, 1.74, 1.31, 1.19, 0.57, -0.42, -1.69, -1.86, -2.01], "images_eV": [0.01, 0.42, 0.75, 1.64, 2.09, 2.79, 1.79, 1.43, 0.49], "images_cell_moment_muB": [0, 0, 0, 0, 0, 0, 0, 0, 0]}, {"minimum_eV": 0.47, "height_A": -2.01, "nearest_neighbours_A": {"S": [2.2, 2.21, 2.22], "Ta": [2.79, 2.79, 2.89]}}], "crosses_this_far_from_the_axis_A": 1.7, "higher_paths_tops_eV": [2.9]}, "structures": {"about": "Cartesian positions in Å, from rev-vdW-DF2, of the guest and of 24 of the sheet's atoms about its way.", "cell": [[13.302, 0.0, 0.0], [-6.651, 11.52, 0.0], [0.0, 0.0, 17.0]], "empty": ["Ta -1.92 1.11 -0.05", "S 0.00 0.00 -0.91", "Ta -3.37 3.79 0.00", "S -1.64 2.89 1.57", "S -1.68 2.93 -1.62", "Ta 0.00 -2.22 -0.06", "S 1.67 -2.86 1.57", "S 1.70 -2.92 -1.63", "Ta 1.93 1.11 -0.06", "S 3.31 -0.02 1.57", "S 3.38 -0.01 -1.63", "Ta 0.00 3.83 -0.02", "S 1.64 2.88 1.57", "S 1.68 2.93 -1.63", "S 0.00 5.74 1.56", "S 0.00 5.75 -1.57", "Ta 3.33 -1.92 -0.02", "Ta 3.36 3.80 0.00", "Ta -4.97 1.02 0.00", "S -3.32 -0.02 1.57", "S -3.37 -0.01 -1.62", "Ta -3.32 -1.92 -0.02", "S -1.67 -2.86 1.57", "S -1.70 -2.92 -1.63"], "landing_from_above": ["Cu 0.00 0.00 1.69", "Ta -1.73 0.99 -0.10", "S 0.00 0.00 -1.53", "Ta -3.33 3.79 0.02", "S -1.62 2.83 1.55", "S -1.66 2.91 -1.61", "Ta 0.00 -2.01 -0.09", "S 1.65 -2.82 1.56", "S 1.69 -2.89 -1.61", "Ta 1.73 0.99 -0.10", "S 3.26 -0.01 1.56", "S 3.35 -0.02 -1.61", "Ta 0.00 3.84 -0.02", "S 1.62 2.83 1.55", "S 1.66 2.90 -1.61", "S 0.00 5.73 1.58", "S 0.00 5.76 -1.56", "Ta 3.33 -1.92 -0.01", "Ta 3.33 3.79 0.02", "Ta -4.95 0.98 0.02", "S -3.26 -0.01 1.56", "S -3.35 -0.02 -1.61", "Ta -3.33 -1.92 -0.01", "S -1.65 -2.82 1.56", "S -1.69 -2.89 -1.61"], "landing_from_below": ["Cu 0.00 1.71 -2.00", "Ta -1.96 1.15 -0.10", "S 0.00 -0.10 -0.71", "Ta -3.37 3.81 -0.01", "S -1.62 2.90 1.51", "S -1.77 3.00 -1.77", "Ta 0.00 -2.31 0.09", "S 1.72 -2.89 1.65", "S 1.68 -2.92 -1.58", "Ta 1.96 1.15 -0.09", "S 3.29 -0.01 1.56", "S 3.39 -0.03 -1.64", "Ta 0.00 3.89 -0.10", "S 1.62 2.90 1.51", "S 1.77 3.00 -1.77", "S 0.00 5.72 1.53", "S 0.00 5.79 -1.62", "Ta 3.33 -1.92 -0.01", "Ta 3.37 3.81 -0.01", "Ta -4.97 1.02 -0.01", "S -3.29 -0.01 1.55", "S -3.39 -0.03 -1.64", "Ta -3.34 -1.93 -0.01", "S -1.72 -2.89 1.64", "S -1.68 -2.92 -1.57"], "top_of_the_path": ["Cu -0.55 1.66 -0.60", "Ta -3.01 1.19 -1.08", "S 0.24 -0.19 -1.22", "Ta -3.27 4.07 0.17", "S -1.61 2.65 1.28", "S -1.76 3.19 -1.79", "Ta 0.07 -2.29 -0.15", "S 1.64 -2.84 1.59", "S 1.80 -3.00 -1.63", "Ta 2.00 1.05 -0.04", "S 3.25 -0.04 1.68", "S 3.53 -0.01 -1.56", "Ta 0.02 4.08 0.02", "S 1.61 2.86 1.58", "S 1.62 2.94 -1.57", "S 0.05 5.85 1.64", "S 0.02 5.86 -1.58", "Ta 3.36 -1.95 0.04", "Ta 3.35 3.82 0.07", "Ta -5.32 1.19 0.77", "S -3.28 -0.02 0.97", "S -3.18 -0.51 -2.53", "Ta -3.29 -2.04 -0.41", "S -1.70 -2.78 1.39", "S -1.56 -3.09 -1.78"]}, "run_times": ["relaxation with rev-vdW-DF2 in our DFT code (3 atoms): 9 s on 8 vCPUs (AMD EPYC).", "starting structures, relaxed by the learned potential PET-MAD-S 1.6 (47 atoms): 53 s on 4 vCPUs (AMD EPYC).", "rev-vdW-DF2 relaxations in our DFT code, with searches for lower electronic states, 23 runs (47 to 48 atoms): 70 to 166 s each on 16 vCPUs (AMD EPYC).", "a search for resting places and paths, by the learned potential PET-MAD-S 1.6 (48 atoms): 291 s on 8 vCPUs (Intel Xeon).", "rev-vdW-DF2 climbing elastic band in our DFT code, with a search for lower electronic states at its top, 2 runs (48 atoms): 351 to 488 s each on 16 vCPUs (AMD EPYC).", "single points in our DFT code, with searches for lower electronic states, by rev-vdW-DF2, r²SCAN+rVV10, RPBE, 5 runs (1 to 48 atoms): 32 to 1,393 s each on 16 vCPUs (AMD EPYC).", "single points in our DFT code, with searches for lower electronic states, by rev-vdW-DF2 (47 atoms): 78 s on 16 vCPUs (AMD EPYC).", "rev-vdW-DF2 relaxation of the solid metal in our DFT code (1 atoms): 7 s on 8 vCPUs (AMD EPYC)."]}